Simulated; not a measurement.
{"formula": "SbTeI", "space_group": "C2/m", "property": "relaxed structure and ground state", "method": {"name": "PBEsol", "program": "dft", "in_general": "The crystal is relaxed with density functional theory in a plane-wave PAW code, using PBEsol, a GGA functional, with spin. DFT starts from a learned potential's guess (PET-MAD or PET-OMat) where that lies near the starting structure, and from the starting structure too where the guess goes far. A few collinear magnetic orders are tried wherever a moment survives, and the relaxation keeps the starting symmetry unless such an order lowers it. All this is at 0 K, for perfectly ordered crystals, without zero-point energy, spin–orbit coupling, a Hubbard U or long-range dispersion forces.", "caveats": ["Spin–orbit coupling, which is left out, may narrow this gap. In our tests on 207 iodides, pooled over methods from PBE and r²SCAN to hybrids and G₀W₀, it took 0.2 eV off the gap in the median, and up to 0.5.", "It is sometimes given in P-1, a subgroup of this structure's C2/m."]}, "structure": {"cell": {"a": 13.767, "b": 4.206, "c": 9.164, "beta": 128.96}, "sites": [["Sb", "4i", 0.1324, 0, 0.2499], ["Te", "4i", 0.1748, 0, 0.5967], ["I", "4i", 0.4198, 0, 0.1338]], "relaxed_in": "PBEsol", "starting_structure": "a measured one from the Crystallography Open Database", "before_relaxation": {"space_group": "C2/m", "cell": {"a": 13.676, "b": 4.228, "c": 9.194, "beta": 128.59}, "sites": [["Sb", "4i", 0.1342, 0, 0.2534], ["Te", "4i", 0.174, 0, 0.5944], ["I", "4i", 0.4184, 0, 0.1365]]}}, "values": {"volume_Å3_per_atom": 34.38, "density_g_per_cm3": 6.06, "formation_energy_eV_per_atom": -0.222, "band_gap_eV": 0.67, "least_direct_gap_eV": 1.03, "magnetic_order": "none"}, "measured": ["Measured at an unlisted temperature: a = 13.676 Å, b = 4.228 Å, c = 9.194 Å and β = 128.59° (Ibanez et al., Journal of Solid State Chemistry, 1983; COD 1008205). The relaxed volume is 0.7% smaller. In the measured cell, the relaxed fractional coordinates put every atom within 0.04 Å of its measured place."], "notes_on_the_results": {"notes": ["Relaxed SbTeI: space group C2/m, 6 atoms in the primitive cell, 34.38 Å³ per atom, 6.06 g/cm³", "Neighbours: Sb has 3 Te (1 at 2.85 and 2 at 2.96 Å), 4 I (2 at 3.19 and 2 at 3.76 Å) and 1 Sb at 3.64 Å. Te has 3 Sb (1 at 2.85 and 2 at 2.96 Å). I has 4 Sb (2 at 3.19 and 2 at 3.76 Å, the nearest two 82° apart).", "The strongest bonds, judged by their lengths, form chains, and the shortest contact between those is Sb–Sb at 3.64 Å.", "Formation energy: −0.222 eV per atom, from rhombohedral Sb (space group R-3m), trigonal Te (space group P3_121) and solid I₂ (space group Cmce).", "Magnetism: no moments survive from a start with parallel spins.", "Band gap (PBEsol): 0.67 eV, indirect, from a point near k = (0, 0.15, 0) to a point near k = (0.35, 0, 0.35). The least direct gap is 1.03 eV, at a point near k = (0.39, 0, 0.33). Spin–orbit coupling, which is left out, may narrow this gap. In our tests on 207 iodides, pooled over methods from PBE and r²SCAN to hybrids and G₀W₀, it took 0.2 eV off the gap in the median, and up to 0.5. Here k is in the reciprocal axes of the conventional cell."]}, "run_times": {"this_calculation": ["PBEsol single point (6 atoms, 48 k-points, spin-polarised): 9 s on 4 vCPUs (AMD EPYC).", "PBEsol relaxation, 2 runs (6 atoms): 33 s (192 k-points, 6 steps) and 40 s (81 k-points, 12 steps) on 4 vCPUs (AMD EPYC).", "PBEsol single point with band energies, 4 runs (6 atoms, 120 k-points): from 5 s (bands at 20 k-points) to 43 s (bands at 183 k-points) on 4 vCPUs, summing to 58 s.", "Together these used 9.3 vCPU-minutes."]}}